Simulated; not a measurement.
{"formula": "Sc3IrIn3Sn2", "space_group": "P-62m", "property": "orbital make-up of the electronic states", "method": {"name": "r²SCAN, with Löwdin's projections of the states", "program": "our DFT code", "known_error": "In our tests on 61 crystals, our DFT code and VASP agreed within 0.05 eV on a centre and 1 point on a share nine times in ten, but another choice of orbitals often changes a share by 10 to 60% of itself, and typically moves a centre by 0.1 eV, or by 0.3 for an early metal's d and 0.7 for a metal's p."}, "notes": ["Our DFT code projects the states on free atoms' orbitals, made orthogonal by Löwdin's method, and our own script averages over energy, so counts and shares are approximate.", "A shell's centre is the mean energy of the middle 80% of its filled states, over all its element's atoms, and its marks are the means around their 10% and 90% points. Its count includes its share of the bonds, so a formally empty shell has one too.", "Energies are from the Fermi level, and states are counted down to −12 eV, or −17 for Sc 3d, In 5s, In 5p, Sn 5s and Sn 5p. A shell may have gaps between its marks, so its centre is a mean and needn't be a level. Weight in a distant band can pull a mark far out, and the centre too.", "Densities of states are of both spins, and are converged to about 5%, except beside narrow peaks and in dips. Those at the Fermi level are averaged over about 0.1 eV, so beside a steep edge they take in its tail.", "The rest of the states lies in shells that aren't named, such as most elements' outer s, or in no orbital, as between the atoms. Most metals' empty p shells aren't projected on, so their neighbours' counts and shares take in part of that weight.", "The d shell of Sc is wide enough to take in part of the neighbours' states, so its weight in the filled states and at the Fermi level can be too high.", "These states are calculated without spin–orbit coupling, which would split In 5p, Ir 5d and Sn 5p."], "values": {"filled_shells": {"Sc 3d": {"electrons_per_atom": 1.8, "centre_eV": -2.07, "lower_mark_eV": -5.6, "upper_mark_eV": -0.3}, "Ir 5d": {"electrons_per_atom": 8.1, "centre_eV": -3.04, "lower_mark_eV": -4.5, "upper_mark_eV": -1.9}, "In 5s": {"electrons_per_atom": 1.1, "centre_eV": -6.7, "lower_mark_eV": -9.7, "upper_mark_eV": -2.4}, "In 5p": {"electrons_per_atom": 2.3, "centre_eV": -3.92, "lower_mark_eV": -8.5, "upper_mark_eV": -1.1}, "Sn 5s": {"electrons_per_atom": 1.3, "centre_eV": -8.29, "lower_mark_eV": -10.0, "upper_mark_eV": -4.2}, "Sn 5p": {"electrons_per_atom": 3.2, "centre_eV": -3.16, "lower_mark_eV": -6.6, "upper_mark_eV": -1.3}}, "states_at_the_fermi_level_per_eV_per_atom": 0.31, "mean_states_per_eV_per_atom_in_ranges_from_the_fermi_level": {"−1.5 to 0 eV": 0.42, "−0.3 to 0 eV": 0.28, "0 to 0.3 eV": 0.43, "0 to 1.5 eV": 0.77}, "shares_at_the_fermi_level_percent": {"Sc 3d": 68, "In 5p": 12, "Sn 5p": 6, "Ir 5d": 5, "In 5s": 2, "Sn 5s": 1, "the rest": 6}, "states_at_the_fermi_level_per_eV_per_atom_of_its_element": {"Sc 3d": 0.63, "Ir 5d": 0.14, "In 5s": 0.018, "In 5p": 0.11, "Sn 5s": 0.01, "Sn 5p": 0.077}}, "structure": {"cell": {"a": 7.368, "c": 4.233}, "sites": [["Sc", "3f", 0.3808, 0, 0], ["Ir", "1a", 0, 0, 0], ["In", "3g", 0.7596, 0, 0.5], ["Sn", "2d", "1/3", "2/3", 0.5]], "relaxed_in": "r²SCAN", "starting_structure": "a calculated one from the Alexandria database"}, "ground_state": {"method": "r²SCAN", "program": "our DFT code", "energy_above_hull_meV_per_atom": 22, "magnetic_order": "none"}, "notes_on_the_results": {"notes": ["Within 1.5 eV of the Fermi level the density of states, per eV and atom and averaged over about 0.1 eV, is highest (1.31) at the upper end of that range. Within 1.5 eV of the Fermi level it is lowest (0.19) at −0.40 eV."]}, "run_times": {"this_property": ["Our DFT code, r²SCAN single point with density of states (9 atoms, 324 k-points, 1,936-point k-mesh for the density of states): 26 s on 16 vCPUs (AMD EPYC)."]}}